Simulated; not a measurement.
{"material": "Pb(001) on Ti-ended Ti₂GaC(0001) (211 MAX structure)", "family": "metal films on conducting carbides and nitrides", "design": {"metal": "Pb(001)", "substrate": "Ti2GaC(0001):Ti"}, "interface": "Pb(001) on Ti-ended Ti₂GaC(0001) (211 MAX structure)", "metal_structure": "fcc", "model": "A clean film on a clean face, at 0 K. It is strained to a common cell with at least six of its atoms to a layer, and never to a smaller one or a multiple of that, even where the two lattices match, so it usually meets the face at many different sites. The work of adhesion is the work to part them, or twice the metal's surface energy if that is less. The contact angle follows from it by the Young–Dupré equation.", "method": "r²SCAN+rVV10 with PAW at 450 eV, in the DFT code. The learned potential PET-MAD searched for the face's reconstruction and the film's placing, and DFT relaxed the lowest that it found, with the ceramic's lower half held and the film's outer layers rigid. There is no dipole correction. Each material's crystal and surface energy, and an insulator's band edges, were calculated once beforehand, and aren't among this design's timed runs.", "check_against_measurements": {"summary": "The work of adhesion was compared with published wetting, mostly read at second hand (Samsonov 1980, Xiao 1996, Nicholas 1998, Frage 2002, and others). Nearly all is of liquid drops, whose works were divided by 0.78, the median ratio of the liquids' measured tensions to the calculated surface energies. Only six pairs on these crystals were scored, too few for a verdict. Changes between Ag, Cu, Co and Ni on TiN were 0.89 J/m² off, against 1.68 for predicting none. The one change of substrate was 2.7 J/m² off, against a single doubtful angle for Co on ZrN, so the least change is supported only for a change of metal. On TiN and TiC, Ag, Cu, Co and Sn came out 0.5 to 1.2 J/m² too high. Pairs that reacted in the laboratory or were disputed were left out, though some are allowed here, such as Co on TiC. The angle was not scored, and the height is unchecked. Those six are all on the rock salt structure. Two that were found later, Cu on Mo₂C and Ag on Ti₂SnC, were missed by 0.1 and 0.2 J/m². The second was calculated to wet fully, so its value is just twice silver's surface energy. The other structures are unchecked, as are films of Sb, Bi and compounds.", "properties": {"work of adhesion": {"bar": "missed, with an error in a change of 1.30 J/m² where at most 0.45 was allowed, on 4 independent changes where 8 were needed", "least_change_taken_as_resolved": "1.5 J/m²"}}}, "warnings": ["This face's ending names its highest atoms, or an ionic crystal's highest cation, which needn't make up its whole outer plane."], "work_of_adhesion_J_per_m2": 0.93, "work_to_part_J_per_m2": 2.57, "work_to_part_before_sides_relax_J_per_m2": 2.98, "work_to_part_by_PET_MAD_J_per_m2": 2.3, "given_back_as_sides_relax_J_per_m2": {"film": 0.38, "ceramic": 0.03}, "contact_angle_degrees": 0, "metal_surface_energy_J_per_m2": 0.47, "ceramic_surface_energy_mean_of_both_faces_J_per_m2": 2.48, "first_layer_above_highest_ceramic_atom_angstrom": 2.38, "first_layer_to_nearest_ceramic_atom": {"Pb–Ti": {"least_angstrom": 2.79, "mean_angstrom": 2.84, "film_atoms": 8, "film_atoms_near_the_least": 8, "near_means_within_angstrom": 0.35}, "Pb–C": {"least_angstrom": 3.65, "mean_angstrom": 3.76, "film_atoms": 8, "film_atoms_near_the_least": 8, "near_means_within_angstrom": 0.35}, "Pb–Ga": {"least_angstrom": 7.04, "mean_angstrom": 7.06, "film_atoms": 8, "film_atoms_near_the_least": 8, "near_means_within_angstrom": 0.35}}, "in_the_top_angstrom_of_a_cell_of_the_bare_face": "1 Ti", "area_angstrom2": 97.4, "film_principal_strains": [0.0435, -0.0494], "angle_as_laid_between_film_shortest_in_plane_bond_and_face_shortest_repeat_degrees": 5.2, "k_mesh": [3, 2, 1], "crystals": ["Ti₂GaC is indexed in P63/mmc, with a = 3.061 Å, c = 13.313 Å, as DFT relaxed it. It started from the Materials Project's entry mp-12537, which PET-MAD relaxed first."], "structure_relaxed_by_PET_MAD": {"cell_angstrom": [[6.122, 5.302, 0.0], [-6.122, 10.604, 0.0], [0.0, 0.0, 32.512]], "elements": ["Ti", "Ti", "Ti", "Ti", "Ti", "Ti", "Ti", "Ti", "Ti", "Ti", "Ti", "Ti", "C", "C", "C", "C", "C", "C", "C", "C", "C", "C", "C", "C", "Ti", "Ti", "Ti", "Ti", "Ti", "Ti", "Ti", "Ti", "Ti", "Ti", "Ti", "Ti", "Ga", "Ga", "Ga", "Ga", "Ga", "Ga", "Ga", "Ga", "Ga", "Ga", "Ga", "Ga", "Ti", "Ti", "Ti", "Ti", "Ti", "Ti", "Ti", "Ti", "Ti", "Ti", "Ti", "Ti", "C", "C", "C", "C", "C", "C", "C", "C", "C", "C", "C", "C", "Ti", "Ti", "Ti", "Ti", "Ti", "Ti", "Ti", "Ti", "Ti", "Ti", "Ti", "Ti", "Ga", "Ga", "Ga", "Ga", "Ga", "Ga", "Ga", "Ga", "Ga", "Ga", "Ga", "Ga", "Pb", "Pb", "Pb", "Pb", "Pb", "Pb", "Pb", "Pb", "Pb", "Pb", "Pb", "Pb", "Pb", "Pb", "Pb", "Pb", "Pb", "Pb", "Pb", "Pb", "Pb", "Pb", "Pb", "Pb", "Pb", "Pb", "Pb", "Pb", "Pb", "Pb", "Pb", "Pb"], "positions_angstrom": [[-3.035, 7.045, 16.587], [-1.532, 9.706, 16.653], [-0.014, 12.362, 16.685], [-1.531, 4.401, 16.525], [0.032, 7.052, 16.563], [1.571, 9.682, 16.561], [-0.064, 1.77, 16.548], [1.496, 4.397, 16.53], [3.056, 7.05, 16.513], [-4.62, 9.721, 16.666], [-3.108, 12.372, 16.609], [4.525, 4.435, 16.552], [1.516, 13.254, 15.514], [-3.078, 10.595, 15.513], [-1.541, 13.238, 15.504], [3.071, 10.597, 15.433], [-1.524, 7.948, 15.482], [-0.008, 10.598, 15.51], [4.571, 7.944, 15.37], [-0.006, 5.298, 15.4], [1.534, 7.946, 15.413], [6.101, 5.284, 15.468], [1.498, 2.627, 15.415], [3.026, 5.284, 15.375], [1.508, 11.497, 14.345], [-3.076, 8.837, 14.355], [-1.538, 11.473, 14.36], [3.048, 8.84, 14.252], [-1.538, 6.198, 14.283], [-0.019, 8.85, 14.317], [4.584, 6.159, 14.265], [-0.011, 3.522, 14.257], [1.514, 6.183, 14.251], [-0.005, 14.113, 14.346], [-4.601, 11.452, 14.321], [3.053, 3.495, 14.289], [-3.091, 7.085, 12.133], [-1.547, 9.728, 12.141], [-0.013, 12.368, 12.144], [-1.533, 4.437, 12.101], [-0.022, 7.1, 12.111], [1.495, 9.75, 12.122], [0.014, 1.742, 12.109], [1.535, 4.4, 12.101], [3.061, 7.064, 12.097], [-4.597, 9.701, 12.138], [-3.053, 12.34, 12.129], [4.607, 4.384, 12.119], [1.531, 11.488, 9.931], [-3.061, 8.837, 9.931], [-1.531, 11.488, 9.931], [3.061, 8.837, 9.931], [-1.531, 6.186, 9.931], [-0.0, 8.837, 9.931], [4.592, 6.186, 9.931], [-0.0, 3.535, 9.931], [1.531, 6.186, 9.931], [-0.0, 14.139, 9.931], [-4.592, 11.488, 9.931], [3.061, 3.535, 9.931], [-4.592, 7.953, 8.8], [-3.061, 10.604, 8.8], [-1.53, 13.255, 8.8], [-3.061, 5.302, 8.8], [-1.53, 7.953, 8.8], [0.0, 10.604, 8.8], [-1.53, 2.651, 8.8], [0.0, 5.302, 8.8], [1.531, 7.953, 8.8], [0.0, 0.0, 8.8], [1.531, 2.651, 8.8], [3.061, 5.302, 8.8], [-3.061, 7.07, 7.637], [-1.53, 9.721, 7.637], [0.0, 12.372, 7.637], [-1.53, 4.419, 7.637], [0.0, 7.07, 7.637], [1.531, 9.721, 7.637], [0.0, 1.768, 7.637], [1.531, 4.419, 7.637], [3.062, 7.07, 7.637], [-4.591, 9.721, 7.637], [-3.061, 12.372, 7.637], [4.592, 4.419, 7.637], [1.53, 11.488, 5.5], [-3.062, 8.837, 5.5], [-1.532, 11.488, 5.5], [3.06, 8.837, 5.5], [-1.532, 6.186, 5.5], [-0.001, 8.837, 5.5], [4.591, 6.186, 5.5], [-0.001, 3.535, 5.5], [1.53, 6.186, 5.5], [-0.001, 14.139, 5.5], [-4.593, 11.488, 5.5], [3.06, 3.535, 5.5], [-2.343, 19.049, 19.02], [-3.693, 16.007, 19.02], [1.103, 18.091, 19.078], [-3.793, 23.913, 19.148], [-5.69, 19.979, 19.102], [-1.047, 22.096, 19.057], [-6.699, 25.182, 19.14], [-2.187, 27.163, 19.189], [1.589, 19.518, 21.833], [0.055, 16.307, 21.794], [-1.429, 12.922, 21.826], [-0.045, 24.066, 21.919], [-1.555, 20.737, 21.812], [-3.064, 17.464, 21.752], [-3.118, 25.385, 21.862], [-4.622, 22.0, 21.782], [-0.826, 18.493, 24.535], [-2.357, 15.179, 24.535], [2.235, 17.168, 24.535], [-2.357, 23.133, 24.535], [-3.888, 19.819, 24.535], [0.704, 21.807, 24.535], [-5.418, 24.458, 24.535], [-0.826, 26.446, 24.535], [1.47, 19.487, 27.012], [-0.061, 16.174, 27.012], [-1.592, 12.86, 27.012], [-0.061, 24.127, 27.012], [-1.592, 20.813, 27.012], [-3.122, 17.499, 27.012], [-3.122, 25.452, 27.012], [-4.653, 22.138, 27.012]]}, "structure_relaxed_by_DFT": {"cell_angstrom": [[6.122, 5.302, 0.0], [-6.122, 10.604, 0.0], [0.0, 0.0, 32.512]], "elements": ["Ti", "Ti", "Ti", "Ti", "Ti", "Ti", "Ti", "Ti", "Ti", "Ti", "Ti", "Ti", "C", "C", "C", "C", "C", "C", "C", "C", "C", "C", "C", "C", "Ti", "Ti", "Ti", "Ti", "Ti", "Ti", "Ti", "Ti", "Ti", "Ti", "Ti", "Ti", "Ga", "Ga", "Ga", "Ga", "Ga", "Ga", "Ga", "Ga", "Ga", "Ga", "Ga", "Ga", "Ti", "Ti", "Ti", "Ti", "Ti", "Ti", "Ti", "Ti", "Ti", "Ti", "Ti", "Ti", "C", "C", "C", "C", "C", "C", "C", "C", "C", "C", "C", "C", "Ti", "Ti", "Ti", "Ti", "Ti", "Ti", "Ti", "Ti", "Ti", "Ti", "Ti", "Ti", "Ga", "Ga", "Ga", "Ga", "Ga", "Ga", "Ga", "Ga", "Ga", "Ga", "Ga", "Ga", "Pb", "Pb", "Pb", "Pb", "Pb", "Pb", "Pb", "Pb", "Pb", "Pb", "Pb", "Pb", "Pb", "Pb", "Pb", "Pb", "Pb", "Pb", "Pb", "Pb", "Pb", "Pb", "Pb", "Pb", "Pb", "Pb", "Pb", "Pb", "Pb", "Pb", "Pb", "Pb"], "positions_angstrom": [[-3.036, 7.036, 16.576], [-1.537, 9.705, 16.645], [-0.006, 12.366, 16.674], [-1.519, 4.401, 16.518], [0.028, 7.059, 16.562], [1.578, 9.699, 16.565], [-0.069, 1.765, 16.542], [1.488, 4.399, 16.534], [3.05, 7.048, 16.508], [-4.616, 9.716, 16.655], [-3.11, 12.379, 16.602], [4.528, 4.432, 16.56], [1.517, 13.253, 15.516], [-3.079, 10.597, 15.518], [-1.542, 13.239, 15.511], [3.076, 10.598, 15.436], [-1.525, 7.949, 15.487], [-0.005, 10.602, 15.522], [4.569, 7.942, 15.38], [-0.004, 5.302, 15.404], [1.536, 7.956, 15.427], [6.098, 5.283, 15.475], [1.494, 2.629, 15.425], [3.024, 5.284, 15.388], [1.51, 11.496, 14.343], [-3.076, 8.839, 14.355], [-1.539, 11.476, 14.362], [3.051, 8.842, 14.261], [-1.533, 6.2, 14.284], [-0.017, 8.854, 14.326], [4.581, 6.158, 14.267], [-0.011, 3.523, 14.259], [1.515, 6.187, 14.261], [-0.007, 14.115, 14.349], [-4.605, 11.454, 14.326], [3.05, 3.499, 14.297], [-3.082, 7.079, 12.133], [-1.545, 9.722, 12.143], [-0.014, 12.364, 12.144], [-1.538, 4.43, 12.105], [-0.009, 7.094, 12.115], [1.508, 9.736, 12.126], [0.012, 1.74, 12.113], [1.537, 4.41, 12.108], [3.054, 7.069, 12.102], [-4.602, 9.699, 12.14], [-3.061, 12.336, 12.133], [4.602, 4.381, 12.122], [1.531, 11.488, 9.931], [-3.061, 8.837, 9.931], [-1.531, 11.488, 9.931], [3.061, 8.837, 9.931], [-1.531, 6.186, 9.931], [0.0, 8.837, 9.931], [4.592, 6.186, 9.931], [0.0, 3.535, 9.931], [1.531, 6.186, 9.931], [0.0, 14.139, 9.931], [-4.592, 11.488, 9.931], [3.061, 3.535, 9.931], [-4.592, 7.953, 8.8], [-3.061, 10.604, 8.8], [-1.53, 13.255, 8.8], [-3.061, 5.302, 8.8], [-1.53, 7.953, 8.8], [0.0, 10.604, 8.8], [-1.53, 2.651, 8.8], [0.0, 5.302, 8.8], [1.531, 7.953, 8.8], [0.0, 0.0, 8.8], [1.531, 2.651, 8.8], [3.061, 5.302, 8.8], [-3.061, 7.07, 7.637], [-1.53, 9.721, 7.637], [0.0, 12.372, 7.637], [-1.53, 4.419, 7.637], [0.0, 7.07, 7.637], [1.531, 9.721, 7.637], [0.0, 1.768, 7.637], [1.531, 4.419, 7.637], [3.062, 7.07, 7.637], [-4.591, 9.721, 7.637], [-3.061, 12.372, 7.637], [4.592, 4.419, 7.637], [1.53, 11.488, 5.5], [-3.062, 8.837, 5.5], [-1.532, 11.488, 5.5], [3.06, 8.837, 5.5], [-1.532, 6.186, 5.5], [-0.001, 8.837, 5.5], [4.591, 6.186, 5.5], [-0.001, 3.535, 5.5], [1.53, 6.186, 5.5], [-0.001, 14.139, 5.5], [-4.593, 11.488, 5.5], [3.06, 3.535, 5.5], [-2.41, 19.075, 18.992], [-3.561, 15.937, 19.008], [1.132, 18.092, 19.044], [-3.737, 23.907, 19.096], [-5.722, 19.86, 19.066], [-1.016, 22.031, 19.019], [-6.603, 25.216, 19.107], [-2.108, 27.213, 19.096], [1.553, 19.485, 21.85], [0.022, 16.315, 21.822], [-1.466, 12.93, 21.762], [-0.044, 24.15, 21.959], [-1.58, 20.782, 21.8], [-3.084, 17.496, 21.737], [-3.101, 25.47, 21.769], [-4.632, 22.047, 21.766], [-0.81, 18.492, 24.455], [-2.341, 15.178, 24.455], [2.251, 17.167, 24.455], [-2.341, 23.132, 24.455], [-3.871, 19.818, 24.455], [0.72, 21.806, 24.455], [-5.402, 24.457, 24.455], [-0.81, 26.445, 24.455], [1.486, 19.486, 26.932], [-0.045, 16.172, 26.932], [-1.576, 12.859, 26.932], [-0.045, 24.126, 26.932], [-1.576, 20.812, 26.932], [-3.106, 17.498, 26.932], [-3.106, 25.451, 26.932], [-4.637, 22.137, 26.932]]}, "work_of_adhesion_is_capped": "The calculated work to part is larger than the metal's own work of cohesion, so the work of adhesion is the latter. The work to part is the interface's, and a margin of under about 0.1 J/m² doesn't settle which would break first.", "run_times": ["search of a film's placings with PET-MAD (128 atoms): 65 s on 16 vCPUs (AMD EPYC).", "r²SCAN+rVV10 relaxation of a slab, 6 runs (32 to 128 atoms): 33 to 836 s each on 16 vCPUs (AMD EPYC, Intel Xeon)."]}